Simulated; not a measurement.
{"formula": "C3H6ClN3O4", "space_group": "Cmc2_1", "property": "electric field gradients and quadrupole couplings", "method": {"name": "r²SCAN+rVV10", "program": "dft", "known_error": "In our tests on 74 crystals, 83 quadrupole couplings of various elements lay typically 10% from the measured ones, and within 25% four times in five, though small ones can be far off."}, "notes": ["The gradients are for atoms at rest. Vzz is the tensor's principal value of largest size. A coupling is the size of eQVzz/h, for the isotope's tabulated quadrupole moment Q (Stone, IAEA, INDC(NDS)-0833, 2021). A site's number counts its element's sites in the structure's order.", "Our tests had no ²H, and no ¹⁴N in a molecule. Where water or a CH₃, NH₃ or NH₄ group turns, a measured coupling is an average, and can be far smaller.", "The remaining notes are on the crystal's structure and ground state.", "In a crystal of molecules, the gap in r²SCAN+rVV10 was typically 35 to 45% narrower than by G₀W₀ in our tests."], "caution": "Some of these results are doubtful; see the notes after them.", "structure": {"cell": {"a": 6.505, "b": 10.282, "c": 9.842}, "sites": [["C", "4a", 0, 0.247, 0], ["C", "8b", 0.1644, 0.1436, 0.0234], ["H", "4a", 0, 0.0381, 0.5179], ["H", "4a", 0, 0.0424, 0.1748], ["H", "8b", 0.2346, 0.1098, 0.9295], ["H", "8b", 0.2224, 0.3336, 0.6011], ["O", "4a", 0, 0.2354, 0.766], ["O", "4a", 0, 0.4283, 0.855], ["O", "8b", 0.1669, 0.4, 0.1346], ["N", "4a", 0, 0.0507, 0.0701], ["N", "4a", 0, 0.3108, 0.8613], ["N", "4a", 0, 0.3584, 0.1006], ["Cl", "4a", 0, 0.1644, 0.359]], "relaxed_in": "r²SCAN+rVV10", "starting_structure": "a measured one from the Crystallography Open Database"}, "values": {"sites": {"C1": {"Vzz_1e21_V_per_m2": -3.23, "asymmetry": 0.84}, "C2": {"Vzz_1e21_V_per_m2": 3.64, "asymmetry": 0.88}, "H1": {"Vzz_1e21_V_per_m2": 2.31, "asymmetry": 0.01, "isotope": "2H", "quadrupole_coupling_size_MHz": 0.16, "highest_NQR_line_MHz": 0.12}, "H2": {"Vzz_1e21_V_per_m2": 2.72, "asymmetry": 0.02, "isotope": "2H", "quadrupole_coupling_size_MHz": 0.188, "highest_NQR_line_MHz": 0.142}, "H3": {"Vzz_1e21_V_per_m2": 2.66, "asymmetry": 0.04, "isotope": "2H", "quadrupole_coupling_size_MHz": 0.184, "highest_NQR_line_MHz": 0.14}, "H4": {"Vzz_1e21_V_per_m2": 2.67, "asymmetry": 0.04, "isotope": "2H", "quadrupole_coupling_size_MHz": 0.184, "highest_NQR_line_MHz": 0.14}, "O1": {"Vzz_1e21_V_per_m2": -21.0, "asymmetry": 0.68, "isotope": "17O", "quadrupole_coupling_size_MHz": 13.0, "highest_NQR_line_MHz": 3.62}, "O2": {"Vzz_1e21_V_per_m2": -22.5, "asymmetry": 0.55, "isotope": "17O", "quadrupole_coupling_size_MHz": 13.9, "highest_NQR_line_MHz": 3.97}, "O3": {"Vzz_1e21_V_per_m2": -22.7, "asymmetry": 0.54, "isotope": "17O", "quadrupole_coupling_size_MHz": 14.0, "highest_NQR_line_MHz": 4.01}, "N1": {"Vzz_1e21_V_per_m2": -2.83, "asymmetry": 0.39, "isotope": "14N", "quadrupole_coupling_size_MHz": 1.4, "highest_NQR_line_MHz": 1.19}, "N2": {"Vzz_1e21_V_per_m2": -1.64, "asymmetry": 0.21, "isotope": "14N", "quadrupole_coupling_size_MHz": 0.811, "highest_NQR_line_MHz": 0.652}, "N3": {"Vzz_1e21_V_per_m2": -1.92, "asymmetry": 0.21, "isotope": "14N", "quadrupole_coupling_size_MHz": 0.95, "highest_NQR_line_MHz": 0.762}, "Cl": {"Vzz_1e21_V_per_m2": -2.88, "asymmetry": 0.55, "Vzz_axis": "along a", "isotope": "35Cl", "quadrupole_coupling_size_MHz": 5.69, "highest_NQR_line_MHz": 2.98}}}, "ground_state": {"method": "r²SCAN+rVV10", "program": "dft", "energy_above_hull_meV_per_atom": 590, "magnetic_order": "none"}, "notes_on_the_results": {"notes": ["By Löwdin's projections, Cl's p orbital along the axis of Vzz holds 1.96 electrons, and the two across it 1.89 each on average. These counts move charge from anions to cations, so they compare only between sites with like neighbours, and to about 0.03 electron. In our tests an imbalance of under 0.2 electron followed the gradient poorly.", "Where the asymmetry is near 1, Vzz's sign and axis say little.", "The remaining notes are on the crystal's structure and ground state.", "Its volume ends 5% smaller than in the measured structure from which it began. The calculation leaves out thermal and zero-point expansion."]}, "run_times": {"this_property": ["r²SCAN+rVV10 single point with electric field gradients (34 atoms, 120 k-points): 14 s on 16 vCPUs (AMD EPYC).", "r²SCAN+rVV10 single point (34 atoms, 120 k-points): 18 s on 16 vCPUs (AMD EPYC).", "Together these used 8.5 vCPU-minutes."]}}